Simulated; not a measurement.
{"formula": "Mg3AgAu2", "space_group": "P-3m1", "property": "electric field gradients and quadrupole couplings", "method": {"name": "r²SCAN", "program": "dft", "known_error": "In our tests on 74 crystals, 83 quadrupole couplings of various elements lay typically 10% from the measured ones, and within 25% four times in five, though small ones can be far off."}, "notes": ["Spin–orbit coupling is left out, which can move the gradients at and beside Au. In our tests it moved some heavy elements' by next to nothing, and Bi's in Bi₂Se₃ by over half."], "caution": "Some of these results are doubtful; see the notes after them.", "values": {"sites": null}, "structure": {"cell": {"a": 4.642, "c": 11.333}, "sites": [["Mg", "2c", 0, 0, 0.2473], ["Mg", "2d", "1/3", "2/3", 0.0789], ["Mg", "2d", "1/3", "2/3", 0.5807], ["Ag", "2d", "1/3", "2/3", 0.3305], ["Au", "1a", 0, 0, 0], ["Au", "1b", 0, 0, 0.5], ["Au", "2d", "1/3", "2/3", 0.8258]], "relaxed_in": "r²SCAN", "starting_structure": "a calculated one from the Alexandria database"}, "ground_state": {"method": "r²SCAN", "program": "dft", "energy_above_hull_meV_per_atom": 0, "magnetic_order": "none"}, "notes_on_the_results": {"notes": ["The gradients are for atoms at rest. Vzz is the tensor's principal value of largest size, in 10²¹ V/m², and η its asymmetry. C_Q is the size of eQVzz/h, for ¹⁹⁷Au, which has spin 3/2 and Q = +547 mb (Stone, IAEA, INDC(NDS)-0833, 2021). A site's number counts its element's sites in the structure's order. None is given as a value, since a gradient at Au didn't settle.", "The gradient at Au1 didn't settle, since its Vzz of about +0.96 changes by 0.73 on a coarser mesh of k-points.", "The gradient at Au2 didn't settle, since its Vzz of about +1.51 changes by 0.42 on a coarser mesh of k-points.", "The gradient at Au3 didn't settle, since its Vzz of about −0.33 changes by 1.39 on a coarser mesh of k-points.", "Vzz at other sites: Mg1 −0.02, Mg2 +0.09, Mg3 −0.15, Ag −0.05. Vzz at Ag is unsure, since it changes much with the k-points.", "At another element's site that isn't called unsure, a coarser mesh of k-points may change the gradient by up to a quarter, or by 0.04 × 10²¹ V/m² where it is small."]}, "run_times": {"this_property": ["r²SCAN single point with electric field gradients (12 atoms, 1,125 k-points, 800 eV cutoff): 27 s on 16 vCPUs (AMD EPYC).", "r²SCAN single point with electric field gradients (12 atoms, 540 k-points, 800 eV cutoff): 54 s on 4 vCPUs (AMD EPYC).", "Together these used 11 vCPU-minutes."]}}